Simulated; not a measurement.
{"formula": "PbVO2(SeO3)F", "space_group": "Pbca", "property": "relaxed structure and ground state", "method": {"name": "PBEsol", "program": "VASP 6.6.1", "in_general": "The crystal is relaxed with density functional theory in VASP, a plane-wave PAW code, using PBEsol, a GGA functional, with spin. DFT starts from a learned potential's guess (PET-MAD or PET-OMat) where that lies near the starting structure, and from the starting structure too where the guess goes far. A few collinear magnetic orders are tried wherever a moment survives, and the relaxation keeps the starting symmetry unless such an order lowers it. All this is at 0 K, for perfectly ordered crystals, without zero-point energy, spin–orbit coupling, a Hubbard U or long-range dispersion forces. VASP gives the energies, forces and stresses, and our own optimiser moves the atoms and the cell, with the stress corrected for the finite cutoff.", "caveats": ["Spin–orbit coupling, which is left out, may narrow this gap. In our tests on 186 insulators with lead, pooled over methods from PBE and r²SCAN to hybrids and G₀W₀, it took 0.3 eV off the gap in the median, and up to 1.4."]}, "structure": {"cell": {"a": 8.159, "b": 12.877, "c": 9.8}, "sites": [["Pb", "8c", 0.1467, 0.1755, 0.2395], ["V", "8c", 0.0826, 0.5967, 0.9501], ["Se", "8c", 0.1738, 0.5901, 0.5544], ["O", "8c", 0.0465, 0.0179, 0.3744], ["O", "8c", 0.1315, 0.609, 0.3881], ["O", "8c", 0.1358, 0.1535, 0.5688], ["O", "8c", 0.179, 0.6666, 0.8375], ["O", "8c", 0.2326, 0.0416, 0.0576], ["F", "8c", 0.0979, 0.704, 0.0996]], "relaxed_in": "PBEsol", "starting_structure": "a measured one from the Crystallography Open Database", "before_relaxation": {"space_group": "Pbca", "cell": {"a": 8.147, "b": 13.026, "c": 9.812}, "sites": [["Pb", "8c", 0.142, 0.1733, 0.2343], ["V", "8c", 0.0827, 0.5972, 0.9502], ["Se", "8c", 0.1724, 0.5891, 0.55], ["O", "8c", 0.0449, 0.0155, 0.3717], ["O", "8c", 0.1336, 0.6076, 0.3845], ["O", "8c", 0.1411, 0.152, 0.5681], ["O", "8c", 0.1766, 0.6664, 0.8364], ["O", "8c", 0.2279, 0.04, 0.054], ["F", "8c", 0.0977, 0.7014, 0.0997]]}}, "values": {"volume_Å3_per_atom": 14.3, "density_g_per_cm3": 5.63, "formation_energy_eV_per_atom": -1.753, "band_gap_eV": 2.68, "least_direct_gap_eV": 2.69, "magnetic_order": "none"}, "measured": ["Measured at an unlisted temperature: a = 8.147 Å, b = 13.026 Å and c = 9.812 Å (Cao et al., Inorganic Chemistry, 2014; COD 4340647). The relaxed volume is 1.1% smaller. In the measured cell, the relaxed fractional coordinates put every atom within 0.07 Å of its measured place."], "notes_on_the_results": {"notes": ["Relaxed PbVO₂(SeO₃)F: space group Pbca, 72 atoms in the primitive cell, 14.30 Å³ per atom, 5.63 g/cm³", "Neighbours: Pb has 6 O at 2.48 to 2.77 Å and 2 F at 2.52 and 2.57 Å [1 more O at 3.24 Å]. V has 5 O (2 at 1.63 to 1.68, 2 at 1.94 to 1.97 and 1 at 2.26 Å, the nearest two 106° apart) and 1 F at 2.02 Å [VO₅F octahedron, uneven bonds, angles 77 to 106°]. Se has 3 O (1 at 1.68 and 2 at 1.76 Å) [SeO₃ trigonal pyramid]. O1 has 2 V at 1.68 and 2.26 Å (98° apart) and 1 Pb at 2.56 Å. O2 has 1 Se at 1.68 Å and 2 Pb at 2.48 and 2.73 Å. O3 and O5 have 1 Se at 1.76 Å, 1 V at 1.94 to 1.97 Å (Se–O–V 123 to 129°) and 1 Pb at 2.58 to 2.77 Å. O4 has 1 V at 1.63 Å and 1 Pb at 2.66 Å (V–O–Pb 158°). F has 1 V at 2.02 Å and 2 Pb at 2.52 and 2.57 Å. The shortest V–V distance is 3.00 Å and Pb–V 3.71 Å.", "Formation energy: −1.753 eV per atom, from fcc Pb (space group Fm-3m), bcc V (space group Im-3m), trigonal Se (space group P3_121), O₂ molecules and F₂ molecules.", "Magnetism: no moments survive from a start with parallel spins.", "Band gap (PBEsol): 2.68 eV, indirect, from Γ to a point near k = (0, 0, 0.39). At their nearest, the two edges' k-points lie 0.25 Å⁻¹ apart. The least direct gap is 2.69 eV, at Γ. Spin–orbit coupling, which is left out, may narrow this gap. In our tests on 186 insulators with lead, pooled over methods from PBE and r²SCAN to hybrids and G₀W₀, it took 0.3 eV off the gap in the median, and up to 1.4. Here k is in the reciprocal axes of the conventional cell."]}, "run_times": {"this_calculation": ["The learned potential PET-OMat, first guess at the structure, which DFT may not use (72 atoms): 13 s on 4 vCPUs (Intel Xeon).", "VASP, PBEsol single point (72 atoms, 8 k-points, spin-polarised, light settings): 20 min on 32 vCPUs (AMD EPYC).", "The learned potential PET-OMat, finite-difference Hessian to precondition DFT's relaxation, 2 runs (72 atoms): 20 to 21 s each on 4 vCPUs.", "VASP, PBEsol relaxation, 2 runs (72 atoms): 49 min (24 k-points, 3 steps) and 50 min (8 k-points, 5 steps) on 32 vCPUs (Intel Xeon).", "VASP, PBEsol single point with band energies (72 atoms, 12 k-points, bands at 63 k-points): 1.9 h on 32 vCPUs (AMD EPYC).", "Together these used 124 vCPU-hours."]}}